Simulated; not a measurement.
{"formula": "BaMg3TiN4", "space_group": "Cm", "property": "Seebeck coefficient against doping and temperature", "of": {"carriers": "holes"}, "method": {"name": "Boltzmann equation at a constant relaxation time, on r²SCAN's bands with spin–orbit coupling", "program": "The DFT code and BoltzTraP2 26.3.1", "known_error": "In our only tests with gaps over 1 eV in r²SCAN, on three oxides and TiCoSb, whose gaps reach 2.2 eV, it fell short of all 14 measured coefficients, typically by a third."}, "notes": ["BoltzTraP2 interpolated the bands from 393 k-points that symmetry leaves distinct, and misses further points near the edges by about 1 meV.", "Each mass is that of one parabolic band with as many holes and the same conductivity or Seebeck coefficient.", "The values without an axis are for grains of all orientations side by side. In so low a symmetry the axes are the conductivity's principal ones, which are found anew at each doping and temperature.", "While one sign of carrier conducts, the coefficient depends on how the relaxation time changes with energy, and not on its length. The second set of values has scattering in proportion to the density of states, which in doped crystals missed measurements by more, nearly always falling short, and sometimes had the wrong sign.", "Doping only moves the Fermi level in the static crystal's bands, which is crude at 10²¹ per cm³. Phonon drag and polarons are left out, and whether the crystal can be so doped or so heated isn't calculated.", "The remaining notes are on the crystal's structure and ground state.", "The gap in r²SCAN is typically 20 to 30% too narrow, by our tests."], "caution": "Some of these results are doubtful; see the notes after them.", "values": {"net_doping_per_cm3": [1e+18, 1e+19, 1e+20, 1e+21], "seebeck_coefficient_microvolt_per_K": {"300 K": [631, 434, 245, 108], "600 K": [757, 559, 363, 186], "900 K": [815, 617, 419, 228]}, "seebeck_coefficient_with_scattering_by_density_of_states_microvolt_per_K": {"300 K": [545, 348, 162, 17], "600 K": [658, 460, 265, 90], "900 K": [730, 532, 335, 149]}, "seebeck_coefficient_by_axis_microvolt_per_K": {"best conducting": {"300 K": [634, 437, 248, 106], "600 K": [751, 553, 357, 176], "900 K": [803, 604, 407, 214]}, "second": {"300 K": [636, 439, 252, 120], "600 K": [775, 577, 382, 205], "900 K": [836, 638, 440, 249]}, "third": {"300 K": [610, 412, 223, 89], "600 K": [740, 542, 347, 177], "900 K": [809, 611, 414, 227]}}, "conductivity_over_relaxation_time_1e18_per_ohm_m_s": {"300 K": [0.016, 0.16, 1.6, 12], "600 K": [0.011, 0.11, 1.0, 8.9], "900 K": [0.0077, 0.077, 0.76, 7.0]}, "conductivity_over_relaxation_time_by_axis_1e18_per_ohm_m_s": {"best conducting": {"300 K": [0.027, 0.27, 2.6, 20], "600 K": [0.018, 0.17, 1.7, 15], "900 K": [0.012, 0.12, 1.2, 11]}, "second": {"300 K": [0.014, 0.14, 1.3, 11], "600 K": [0.01, 0.1, 1.0, 8.9], "900 K": [0.008, 0.08, 0.8, 7.5]}, "third": {"300 K": [0.0079, 0.078, 0.73, 4.3], "600 K": [0.0044, 0.043, 0.42, 3.3], "900 K": [0.003, 0.03, 0.29, 2.6]}}, "fermi_level_below_the_valence_band_top_eV": {"300 K": [-0.12, -0.06, 0.01, 0.1], "600 K": [-0.32, -0.2, -0.08, 0.05], "900 K": [-0.55, -0.37, -0.19, -0.01]}, "conductivity_mass_in_electron_masses": {"300 K": [1.7, 1.8, 1.8, 2.4], "600 K": [2.6, 2.6, 2.7, 3.1], "900 K": [3.7, 3.7, 3.7, 4.1]}, "seebeck_mass_in_electron_masses": {"300 K": [2.9, 2.9, 3.0, 4.0], "600 K": [3.9, 3.9, 3.9, 4.2], "900 K": [4.0, 4.0, 4.0, 4.1]}, "highest_power_factor_over_relaxation_time_1e10_W_per_m_K2_s": {"300 K": 14, "600 K": 31, "900 K": 36}, "doping_at_that_power_factor_per_cm3": {"300 K": 1e+21, "600 K": 1e+21, "900 K": 1e+21}, "seebeck_coefficient_at_that_power_factor_microvolt_per_K": {"300 K": 110, "600 K": 186, "900 K": 228}, "gap_of_these_bands_eV": 2.64}, "structure": {"cell": {"a": 11.807, "b": 3.516, "c": 8.434, "beta": 134.28}, "sites": [["Ba", "2a", 0, 0, 0], ["Mg", "2a", 0.1848, 0, 0.5553], ["Mg", "2a", 0.3748, 0, 0.1948], ["Mg", "2a", 0.651, 0, 0.8303], ["Ti", "2a", 0.8204, 0, 0.4572], ["N", "2a", 0.2541, 0, 0.8546], ["N", "2a", 0.4044, 0, 0.6183], ["N", "2a", 0.62, 0, 0.3696], ["N", "2a", 0.7781, 0, 0.1967]], "relaxed_in": "r²SCAN", "starting_structure": "a calculated one, made by putting other elements into a structure from the Materials Project or the Crystallography Open Database and relaxing it with the learned potential PET-OMat"}, "ground_state": {"method": "r²SCAN", "program": "dft", "energy_above_hull_meV_per_atom": 0, "magnetic_order": "none"}, "notes_on_the_results": {"notes": ["The bands have a gap of 2.64 eV, against a gap of 2.65 eV without spin–orbit coupling.", "Within 0.3 eV of their top, the valence bands have maxima at a point near k = (0.01, 0.18, −0.01) (2 valleys), at the zone-boundary point k = (0, 0, 0.5) (one valley, 0.10 eV lower), at Γ (one valley, 0.16 eV lower) and at a point near k = (0.99, 0.45, −0.49) (2 valleys, 0.20 eV lower). Here k is in the reciprocal axes of the conventional cell. Valleys with a barrier of under 15 meV between them count as one.", "The highest power factor is sought among the dopings of 10¹⁷ to 10²¹ per cm³ that give the coefficient the carriers' own sign, and leave the Fermi level within 0.5 eV of the gap. At 600 and 900 K it is still rising at one of those limits."]}, "run_times": {"this_property": ["r²SCAN+SOC single point with band energies, 3 runs (9 atoms, 81 k-points): from 9 s (bands at 29 k-points) to 33 s (bands at 300 k-points) on 16 vCPUs (AMD EPYC), summing to 56 s.", "BoltzTraP2, band interpolation and Boltzmann transport (9 atoms, 18 bands, 393 irreducible k-points): 13 s on 4 vCPUs (AMD EPYC).", "BoltzTraP2, band interpolation and search for valleys (9 atoms, 18 bands, 393 irreducible k-points): 9 s on 4 vCPUs (AMD EPYC).", "Together these used 16 vCPU-minutes."]}}